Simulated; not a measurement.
{"formula": "SrGa2S4", "space_group": "I422", "property": "spin–orbit splittings at the band edges", "method": {"name": "r²SCAN with spin–orbit coupling", "program": "dft", "known_error": "In our tests on 11 semiconductors with no atom heavier than tellurium, r²SCAN's split-off energies were typically 5% under the measured ones (in Carrier and Wei, arXiv:cond-mat/0403409), while its gaps are usually too narrow, and its spin splittings have had only one test against measurement (Sakano et al., arXiv:1205.3005)."}, "notes": ["The bands, and so the gap, were made self-consistent with spin–orbit coupling, with no atom moved.", "Coordinates of k are in the reciprocal axes of the conventional cell.", "The remaining notes are on the crystal's structure and ground state.", "The gap in r²SCAN is typically 20 to 30% too narrow, by our tests."], "caution": "The crystal's structure or ground state is in some doubt; see the notes after the results.", "values": {"r²SCAN_gap_without_the_coupling_eV": 3.15, "r²SCAN_gap_with_the_coupling_eV": 3.15, "valence_top_at": "near k = (0.25, 0.25, 0)", "conduction_bottom_at": "zone-boundary point k = (1, 0, 0)", "valence_spin_splitting_meV": 1, "conduction_spin_splitting_meV": 0, "conduction_spin_splitting_coefficient_α_eV_Å": "under 0.05"}, "measured": ["Measured on SrGa2S4 (orthorhombic, Fddd): band gap 4.4 eV."], "structure": {"cell": {"a": 7.462, "c": 5.98}, "sites": [["Sr", "2a", 0, 0, 0], ["Ga", "4c", 0, 0.5, 0], ["S", "8j", 0.1642, 0.6642, 0.25]], "relaxed_in": "r²SCAN", "starting_structure": "a calculated one from the Alexandria database"}, "ground_state": {"method": "r²SCAN", "program": "dft", "energy_above_hull_meV_per_atom": 33, "magnetic_order": "none"}, "notes_on_the_results": {"notes": ["Without the coupling, neither edge is a threefold level that lies clear of the other bands, so no split-off energy is given.", "Spins at the valence edge: the band's two branches lie within 1 meV of each other. The edge is a valley away from the k-points at which time reversal makes them meet, so it has no linear coefficient.", "Spins at the conduction edge: the band's two branches lie within 1 meV of each other. Near the zone-boundary point k = (1, 0, 0) they have no splitting that is linear in k, or one with a coefficient under 0.05 eV Å.", "The remaining notes are on the crystal's structure and ground state.", "The crystal lies 33 meV per atom above another structure of this formula, one from the Materials Project in space group Fddd."]}, "run_times": {"this_property": ["r²SCAN+SOC single point with band energies (7 atoms, 4×4×4 k-mesh, with a search for the band edges over many further k-points): 8 s on 16 vCPUs (AMD EPYC)."]}}